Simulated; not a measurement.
{"formula": "Ni3CrSe2S2", "space_group": "Cmm2", "property": "relaxed structure and formation energy", "method": {"name": "r²SCAN", "program": "dft", "known_error": "On magnetic metals in our tests, it missed measured formation enthalpies by 0.08 eV per atom and volumes by 2% on average. Its competing phases and elements may have used one too. Put on one zero, their energies agreed within 0.13 meV per atom in nine of ten, but about one magnetic run in fifty ended in another state."}, "notes": ["A learned potential took the relaxation's first steps, and DFT finished it. No distortion of lower symmetry was looked for, except any that an order of spins or orbitals brings, so the crystal may be unstable against one.", "The hull is built from a list of measured and predicted phases of these elements, in the same method. Most of those were relaxed by a learned potential and then loosely by DFT, which in a few left the potential's cell as it was.", "In our tests the cohesive energies of 22 transition metals missed by 0.4 eV per atom on average, and a compound carries its elements' errors in proportion.", "The states at the Fermi level are averaged over about 0.1 eV.", "A label such as Ni1 counts that element's sites, in the structure's order.", "Our list of phases has no other structure of this formula, so none was compared.", "Without a U, r²SCAN can turn an insulating sulfide or selenide with moments into a metal, as r²SCAN did GaV₄S₈ in our tests, though most such metals had no gap in HSE06 either.", "r²SCAN can give a metal moments that are too large, or that the real one lacks, and can choose the wrong order."], "caution": "Some of these results are doubtful; see the notes after them.", "values": {"formation_energy_eV_per_atom": -0.488, "energy_above_hull_meV_per_atom": 83, "cohesive_energy_eV_per_atom": 4.04, "band_gap_eV": 0.0, "states_at_fermi_level_per_eV_per_atom": 0.72, "unenhanced_sommerfeld_coefficient_mJ_per_K2_per_mol_of_atoms": 1.69, "density_g_per_cm3": 5.07, "volume_Å3_per_atom": 18.43, "magnetic_order": "ferrimagnetic", "kind_of_order_is_decided_in_this_method": false, "net_moment_μB_per_formula_unit": 1.76, "dimensions_of_bonding": 3, "is_polar": true, "nearest_neighbours_Å": {"Cr–S": 2.16, "Ni–S": 2.19, "Cr–Se": 2.3}, "neighbours": {"Ni1": "2 S at 2.20 Å, 2 Se at 2.34 Å and 2 Cr at 2.60 and 2.67 Å [NiS₂Se₂ tetrahedron]", "Ni2": "2 S at 2.19 Å, 2 Se at 2.35 Å and 2 Cr at 2.64 Å [NiS₂Se₂ tetrahedron, angles 106 to 116°]", "Cr": "2 S at 2.16 Å, 2 Se at 2.30 Å and 6 Ni (1 at 2.60, 4 at 2.64 and 1 at 2.67 Å) [CrS₂Se₂ tetrahedron]", "Se": "1 Cr at 2.30 Å and 3 Ni (1 at 2.34 and 2 at 2.35 Å)", "S": "1 Cr at 2.16 Å and 3 Ni (2 at 2.19 and 1 at 2.20 Å)"}, "shortest_distances_of_other_pairs_Å": {"Ni–Ni": 3.64}, "lowest_mixture_of_other_formulas": [{"formula": "NiCr2S4", "space_group": "I4_1md", "share_of_atoms": 0.438, "formation_energy_eV_per_atom": -0.9, "structure_is_from": "our own calculations"}, {"formula": "Ni3Se2", "space_group": "R32", "share_of_atoms": 0.312, "formation_energy_eV_per_atom": -0.289, "structure_is_from": "the Materials Project"}, {"formula": "NiSe", "space_group": "P6_3/mmc", "share_of_atoms": 0.25, "formation_energy_eV_per_atom": -0.348, "structure_is_from": "the Materials Project"}], "energy_above_that_mixture_meV_per_atom": 83}, "structure": {"cell": {"a": 7.531, "b": 7.418, "c": 5.278}, "sites": [["Ni", "2a", 0, 0, 0], ["Ni", "4c", 0.25, 0.25, 0.475], ["Cr", "2a", 0, 0, 0.4933], ["Se", "4e", 0, 0.2549, 0.7401], ["S", "4d", 0.2321, 0, 0.254]], "relaxed_in": "r²SCAN", "before_relaxation": {"source": "a calculated one from the Open Quantum Materials Database", "space_group": "Cmm2", "cell": {"a": 7.503, "b": 7.521, "c": 5.311}, "sites": [["Ni", "2a", 0, 0, 0], ["Ni", "4c", 0.25, 0.25, 0.4705], ["Cr", "2a", 0, 0, 0.4944], ["Se", "4e", 0, 0.2528, 0.7397], ["S", "4d", 0.2334, 0, 0.2548]]}}, "notes_on_the_results": {"notes": ["Through its 2 Se and 2 S, each Ni shares edges with 2 Cr, and corners with 8 Ni (Ni–S/Se–Ni 107 to 115°). Through its 2 Se and 2 S, Cr shares edges with 6 Ni.", "The formation energy is relative to ferromagnetic fcc Ni, antiferromagnetic bcc Cr, trigonal Se and orthorhombic S₈.", "The NiCr₂S₄ in the mixture lies 10 meV per atom below a measured form, which is in space group C2/m (COD 1008079).", "The relaxed crystal is itself among the listed phases, one from OQMD.", "The magnetic order is undecided, since the lowest states are too close to rank with confidence."]}, "run_times": {"relaxation_and_ground_state": ["The learned potential PET-OMat, first guess at the structure, which DFT may not use (8 atoms): 13 s on 4 vCPUs (AMD EPYC).", "r²SCAN single point, 6 runs (8 atoms): from 15 s (288 k-points, light settings) to 32 s (288 k-points, spin-polarised, light settings) on 4 vCPUs (AMD EPYC), summing to 2.6 min.", "r²SCAN single point, 13 runs (spin-polarised): from 18 s (16 atoms, 144 k-points, light settings) to 51 s (16 atoms, 300 k-points) on 16 vCPUs (AMD EPYC), summing to 6.7 min.", "r²SCAN relaxation, 4 runs (spin-polarised): from 24 s (8 atoms, 250 k-points, 5 steps) to 73 s (16 atoms, 300 k-points, 6 steps) on 16 vCPUs (AMD EPYC), summing to 3.0 min.", "r²SCAN single point, 4 runs (8 atoms, spin-polarised, light settings): from 2.7 min (288 k-points) to 6.4 min (250 k-points) on 4 vCPUs (AMD EPYC), summing to 17 min.", "r²SCAN single point, 6 runs (spin-polarised, light settings): from 68 s (8 atoms, 288 k-points) to 2.9 min (16 atoms, 144 k-points) on 16 vCPUs (AMD EPYC), summing to 10 min.", "r²SCAN single point with band energies, 3 runs (8 atoms, 600 k-points, spin-polarised): from 21 s (bands at 14 k-points) to 31 s (bands at 260 k-points) on 16 vCPUs (AMD EPYC), summing to 81 s.", "Together these used 7.0 vCPU-hours."]}}